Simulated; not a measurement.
{"material": "amorphous Hf₀.₇Si₀.₃O₂ on monolayer MoSe₂", "family": "amorphous insulators on monolayer channels", "design": {"channel": "MoSe2", "host": "Hf", "guest": "Si", "share": 0.3, "nitrogen": 0}, "what": "one periodic stack of amorphous Hf₀.₇Si₀.₃O₂ and monolayer MoSe₂, with two interfaces", "formula": "Hf28Mo12H8O84Se24Si12", "method": "A stack is periodic, with one perfect trigonal prismatic sheet of 12 formula units between the two faces of a film of the insulator. The film was melted and quenched alone by the learned potential PET-MAD, with every mass set to 25 u, and four hydrogens on each face, which extra anions balance (two H₂O in an oxide). Restraints kept it within 21 Å, the anions apart, and each hydrogen on an anion near its face. That potential, with D3's dispersion, laid the sheet on the film and set the stack's height. Then r²SCAN+rVV10 relaxed its atoms for up to about eight steps at Γ, and r²SCAN at one other k-point lined up the sheet and the film's middle by the potentials at their atoms. The insulator's edges are medians over 6 cells of the glass alone, which PET-MAD quenched and r²SCAN relaxed. They are from PBE0 with 1/ε∞ of exact exchange, in one snapshot of PET-MAD's zero-point and 300 K vibrations. The sheet is cut from the 2H crystal, as r²SCAN+rVV10 relaxes that. Its edges are the free sheet's in HSE06, each moved as spin–orbit coupling moves r²SCAN's. The code is our DFT code, but for the crystal, the spin–orbit shifts and the glass's ε∞, which are VASP's.", "check_against_measurements": {"summary": "This method failed its check, against 20 barriers for holes by photoemission on MoS₂ and WS₂ of one or more layers. A change of insulator was 1.31 eV off (root mean square), where 0.5 was allowed and predicting no change gives 1.28. The values were 1.0 eV off, and the worst, one each of TiO₂ and ZnO, 2.5 eV. Three changes of channel on silica were 0.95 eV off, against 0.57. Six conduction edges by internal photoemission were from 0.4 eV too low to 1.4 eV too high. These figures are from before hydrogen was tethered to the anions in the melt. The channel's gap, which the barrier for electrons subtracts, is unchecked, as are the density, the permittivity and the bonds.", "properties": {}}, "caveats": ["The barriers rest on the dipoles of the film's faces, which the potential and the assumed amount of hydrogen set, and the standard errors leave that out. The potential feels no long-range field, and nothing keeps a film unpolarised. So a stack's barriers are for the film's middle, between faces whose own can differ by 2 eV. An insulator that is grown on a sheet may meet it quite differently, and its screening of the sheet's gap isn't included.", "A stack has a gap if r²SCAN gives it over 0.3 eV at its one k-point. The others are averaged in, and the mean is unsound if they are the majority.", "By our own rule, a cell is partly crystallised if its cations' strongest Bragg peak is over half a perfect crystal's. Glassy ones have 0.15 to 0.4 of it, and some lie between.", "The hybrid's gaps of these glasses can miss those of real films by about 2 eV either way. Silica's is 9.9 eV against a measured 8.9 (Afanas'ev and Stesmans, 2000).", "The quick quench leaves defects in some films, such as molecules of water, or silicon with under four anions."], "this_stack": {"electron_barrier_ev": 2.072, "hole_barrier_ev": 3.03, "r2scan_gap_at_one_k_point_ev": 1.992}, "mean_of_all_stacks": {"electron_barrier_ev": 1.999, "hole_barrier_ev": 3.102, "percent_with_a_gap": 100.0}, "partly_crystallised": false, "strongest_bragg_peak_of_the_cations": 0.266, "closest_pair_across_without_hydrogen": {"atoms": "Se–O", "angstrom": 2.85}, "hydrogens_on_no_anion": 0, "oxygens_with_two_or_more_hydrogens": 0, "silicons_with_under_four_anions": 0, "quench_ps": 14.1, "structure_from_learned_potential": {"lattice_angstrom": [[11.46, 0.0, 0.0], [-5.73, 9.924, 0.0], [0.0, 0.0, 25.483]], "sites_fractional": [["Mo", 0.1538, 0.6523, 0.0652], ["Se", 0.8201, 0.3182, 0.0016], ["Se", 0.8201, 0.3205, 0.1317], ["Mo", 0.3202, 0.9876, 0.0669], ["Se", 0.9864, 0.6537, 0.0006], ["Se", 0.9866, 0.6511, 0.1285], ["Mo", 0.1534, 0.1533, 0.0676], ["Se", 0.8184, 0.821, 0.0034], ["Se", 0.8205, 0.8194, 0.1322], ["Mo", 0.3197, 0.4863, 0.0668], ["Se", 0.987, 0.1526, 0.0026], ["Se", 0.9875, 0.1542, 0.1327], ["Mo", 0.4882, 0.8209, 0.0667], ["Se", 0.153, 0.4846, 0.0013], ["Se", 0.1533, 0.4875, 0.1314], ["Mo", 0.4871, 0.3206, 0.0671], ["Se", 0.1538, 0.9877, 0.0021], ["Se", 0.1525, 0.9854, 0.132], ["Mo", 0.6529, 0.6527, 0.0671], ["Se", 0.3198, 0.3193, 0.0023], ["Se", 0.3204, 0.3208, 0.132], ["Mo", 0.8204, 0.988, 0.068], ["Se", 0.4871, 0.6535, 0.002], ["Se", 0.4861, 0.6527, 0.1311], ["Mo", 0.6534, 0.1532, 0.0673], ["Se", 0.3221, 0.8223, 0.0011], ["Se", 0.3192, 0.8187, 0.1307], ["Mo", 0.8188, 0.4851, 0.0656], ["Se", 0.4871, 0.1539, 0.0022], ["Se", 0.4862, 0.1535, 0.132], ["Mo", 0.9868, 0.8202, 0.0664], ["Se", 0.6521, 0.4866, 0.0014], ["Se", 0.6546, 0.4871, 0.1317], ["Mo", 0.9869, 0.3192, 0.0672], ["Se", 0.655, 0.9877, 0.0023], ["Se", 0.6528, 0.987, 0.1323], ["Hf", 0.9461, 0.1187, 0.7711], ["O", 0.0964, 0.4766, 0.5476], ["O", 0.1462, 0.9419, 0.8281], ["O", 0.1552, 0.4405, 0.7131], ["O", 0.2116, 0.0143, 0.7209], ["Hf", 0.7834, 0.279, 0.2941], ["O", 0.3566, 0.4236, 0.7531], ["O", 0.1452, 0.7188, 0.5491], ["O", 0.0728, 0.0673, 0.4701], ["O", 0.1003, 0.2894, 0.8], ["Si", 0.6154, 0.0981, 0.4915], ["Hf", 0.8803, 0.34, 0.4171], ["O", 0.6498, 0.7995, 0.5682], ["Hf", 0.4749, 0.6827, 0.6109], ["O", 0.5934, 0.1092, 0.6921], ["Hf", 0.2321, 0.6348, 0.708], ["O", 0.9865, 0.2794, 0.4702], ["O", 0.737, 0.712, 0.6481], ["Hf", 0.0785, 0.8409, 0.2964], ["Hf", 0.7266, 0.7527, 0.5056], ["O", 0.3418, 0.5778, 0.3032], ["O", 0.9402, 0.0026, 0.831], ["Si", 0.8717, 0.7314, 0.6206], ["O", 0.417, 0.8401, 0.3379], ["O", 0.7307, 0.4475, 0.2666], ["Hf", 0.8249, 0.8127, 0.3625], ["O", 0.2345, 0.0209, 0.3285], ["O", 0.9476, 0.0151, 0.6151], ["O", 0.0459, 0.5125, 0.3908], ["O", 0.5762, 0.216, 0.4823], ["O", 0.869, 0.0031, 0.5269], ["Si", 0.481, 0.9731, 0.6627], ["O", 0.4632, 0.2477, 0.5842], ["O", 0.5542, 0.8994, 0.6327], ["O", 0.7212, 0.5636, 0.5229], ["O", 0.2841, 0.0284, 0.436], ["O", 0.605, 0.6532, 0.7591], ["O", 0.8773, 0.2306, 0.3517], ["Hf", 0.9293, 0.6176, 0.5266], ["Si", 0.8966, 0.5584, 0.2663], ["O", 0.0425, 0.7578, 0.4696], ["O", 0.9101, 0.7706, 0.7923], ["Si", 0.9782, 0.885, 0.836], ["O", 0.3579, 0.6517, 0.7706], ["O", 0.9937, 0.6967, 0.2357], ["Si", 0.1108, 0.3612, 0.5127], ["Hf", 0.9165, 0.093, 0.3053], ["Hf", 0.0717, 0.0664, 0.5509], ["O", 0.9918, 0.8193, 0.6609], ["O", 0.7242, 0.9142, 0.3402], ["Hf", 0.9768, 0.6509, 0.3994], ["Hf", 0.1404, 0.0572, 0.3974], ["Si", 0.339, 0.0972, 0.5927], ["O", 0.9566, 0.8275, 0.8956], ["O", 0.683, 0.0931, 0.5462], ["O", 0.8933, 0.6382, 0.3211], ["O", 0.7635, 0.3784, 0.3657], ["O", 0.6565, 0.8901, 0.4682], ["Hf", 0.6712, 0.4949, 0.3421], ["O", 0.1459, 0.734, 0.3429], ["Hf", 0.3867, 0.4626, 0.4346], ["Si", 0.4459, 0.5907, 0.7464], ["O", 0.2701, 0.6444, 0.625], ["Hf", 0.7886, 0.7296, 0.7295], ["O", 0.4661, 0.3923, 0.2972], ["Hf", 0.2751, 0.9231, 0.7641], ["Hf", 0.5271, 0.4178, 0.5452], ["O", 0.7878, 0.6282, 0.4021], ["O", 0.8946, 0.9486, 0.7248], ["O", 0.5024, 0.1467, 0.367], ["O", 0.4381, 0.6286, 0.6844], ["Hf", 0.4009, 0.0006, 0.317], ["O", 0.5732, 0.1205, 0.2709], ["O", 0.0456, 0.5847, 0.681], ["O", 0.8719, 0.5814, 0.613], ["Hf", 0.2499, 0.8781, 0.4857], ["O", 0.8317, 0.851, 0.4411], ["O", 0.8228, 0.1513, 0.2562], ["Si", 0.7601, 0.2001, 0.6927], ["Hf", 0.4636, 0.7655, 0.4685], ["O", 0.2876, 0.2539, 0.387], ["O", 0.4173, 0.0278, 0.8145], ["O", 0.1168, 0.2535, 0.5514], ["O", 0.9445, 0.9192, 0.2944], ["O", 0.9638, 0.0606, 0.382], ["Hf", 0.7567, 0.0037, 0.5932], ["Hf", 0.5375, 0.7579, 0.3165], ["O", 0.8153, 0.176, 0.7484], ["O", 0.2778, 0.741, 0.4402], ["O", 0.4657, 0.9545, 0.4857], ["O", 0.5349, 0.6198, 0.482], ["O", 0.3691, 0.8704, 0.7055], ["O", 0.2536, 0.0142, 0.5397], ["O", 0.9059, 0.784, 0.5581], ["O", 0.948, 0.4505, 0.2705], ["Hf", 0.2793, 0.3742, 0.3198], ["Si", 0.8877, 0.5189, 0.675], ["Si", 0.1922, 0.3465, 0.7475], ["O", 0.2618, 0.907, 0.2524], ["Hf", 0.0676, 0.019, 0.6784], ["Hf", 0.4566, 0.2241, 0.4265], ["O", 0.4062, 0.33, 0.4855], ["O", 0.2086, 0.1029, 0.6171], ["O", 0.4418, 0.6665, 0.3991], ["O", 0.5588, 0.8141, 0.2436], ["Hf", 0.8604, 0.046, 0.452], ["O", 0.8134, 0.142, 0.647], ["O", 0.1106, 0.2327, 0.2917], ["O", 0.8918, 0.4928, 0.4675], ["O", 0.1555, 0.7184, 0.7676], ["O", 0.1108, 0.1955, 0.7169], ["O", 0.3933, 0.0078, 0.6214], ["O", 0.6517, 0.6611, 0.3262], ["O", 0.8052, 0.3556, 0.6775], ["O", 0.5336, 0.4182, 0.3992], ["O", 0.4634, 0.5142, 0.5863], ["O", 0.3654, 0.6939, 0.5397], ["O", 0.2337, 0.442, 0.3831], ["Si", 0.2125, 0.6284, 0.5659], ["O", 0.0224, 0.8506, 0.3774], ["O", 0.253, 0.4523, 0.4846], ["Hf", 0.2486, 0.6349, 0.3678], ["O", 0.7353, 0.1388, 0.4459], ["O", 0.8182, 0.5755, 0.7143], ["H", 0.5886, 0.0743, 0.2421], ["H", 0.4882, 0.3929, 0.2606], ["H", 0.5064, 0.7595, 0.2144], ["H", 0.2617, 0.8454, 0.2265], ["H", 0.8897, 0.8333, 0.9164], ["H", 0.0591, 0.682, 0.7651], ["H", 0.2012, 0.9887, 0.8581], ["H", 0.5123, 0.0616, 0.8135]]}, "structure_after_r2scan": {"lattice_angstrom": [[11.46, 0.0, 0.0], [-5.73, 9.924, 0.0], [0.0, 0.0, 25.483]], "sites_fractional": [["Mo", 0.0828, 0.5947, 0.0713], ["Se", 0.7513, 0.2622, 0.0053], ["Se", 0.7501, 0.2637, 0.1361], ["Mo", 0.2507, 0.9297, 0.0722], ["Se", 0.9174, 0.5964, 0.0054], ["Se", 0.9127, 0.5913, 0.1348], ["Mo", 0.084, 0.0961, 0.072], ["Se", 0.7513, 0.7636, 0.0064], ["Se", 0.7511, 0.7627, 0.1368], ["Mo", 0.2497, 0.4293, 0.0716], ["Se", 0.9179, 0.096, 0.0065], ["Se", 0.9172, 0.0959, 0.1371], ["Mo", 0.4179, 0.7637, 0.0713], ["Se", 0.0836, 0.4289, 0.0062], ["Se", 0.0831, 0.4289, 0.1371], ["Mo", 0.4163, 0.2632, 0.0711], ["Se", 0.0855, 0.9304, 0.0071], ["Se", 0.0834, 0.929, 0.1373], ["Mo", 0.5841, 0.5963, 0.0712], ["Se", 0.249, 0.2625, 0.0062], ["Se", 0.2507, 0.2633, 0.1371], ["Mo", 0.7508, 0.93, 0.0716], ["Se", 0.4168, 0.5963, 0.0063], ["Se", 0.4175, 0.596, 0.1363], ["Mo", 0.5839, 0.0972, 0.0706], ["Se", 0.2504, 0.7631, 0.0066], ["Se", 0.2502, 0.7613, 0.1364], ["Mo", 0.7485, 0.428, 0.0698], ["Se", 0.4156, 0.0958, 0.0061], ["Se", 0.4183, 0.0978, 0.1365], ["Mo", 0.9175, 0.7625, 0.0714], ["Se", 0.5818, 0.4293, 0.0054], ["Se", 0.5837, 0.4293, 0.1361], ["Mo", 0.9173, 0.2625, 0.0716], ["Se", 0.5843, 0.9296, 0.0059], ["Se", 0.5847, 0.9331, 0.1359], ["Hf", 0.9641, 0.1354, 0.7701], ["O", 0.1167, 0.4909, 0.5467], ["O", 0.16, 0.9518, 0.8301], ["O", 0.1754, 0.4584, 0.7121], ["O", 0.2265, 0.0275, 0.7208], ["Hf", 0.8041, 0.2961, 0.2927], ["O", 0.3757, 0.4394, 0.752], ["O", 0.1646, 0.7337, 0.5477], ["O", 0.0908, 0.0809, 0.4689], ["O", 0.1188, 0.3062, 0.7986], ["Si", 0.6354, 0.1144, 0.49], ["Hf", 0.9006, 0.3557, 0.4156], ["O", 0.6654, 0.816, 0.5661], ["Hf", 0.4935, 0.6984, 0.6094], ["O", 0.6126, 0.1269, 0.6907], ["Hf", 0.2522, 0.653, 0.7072], ["O", 0.0062, 0.2944, 0.4692], ["O", 0.7559, 0.7302, 0.6456], ["Hf", 0.1009, 0.8579, 0.2944], ["Hf", 0.7476, 0.7712, 0.5044], ["O", 0.3585, 0.5916, 0.3029], ["O", 0.9596, 0.0186, 0.8293], ["Si", 0.8916, 0.7481, 0.6191], ["O", 0.4383, 0.8565, 0.3364], ["O", 0.7524, 0.4657, 0.2646], ["Hf", 0.846, 0.8282, 0.3609], ["O", 0.256, 0.0366, 0.3277], ["O", 0.9652, 0.0304, 0.614], ["O", 0.0667, 0.5269, 0.3895], ["O", 0.5953, 0.2317, 0.4815], ["O", 0.8858, 0.012, 0.5253], ["Si", 0.4996, 0.9894, 0.6623], ["O", 0.4806, 0.2634, 0.583], ["O", 0.573, 0.9152, 0.6326], ["O", 0.7429, 0.5819, 0.5223], ["O", 0.3026, 0.0436, 0.4349], ["O", 0.6249, 0.6704, 0.757], ["O", 0.897, 0.2459, 0.3505], ["Hf", 0.9508, 0.6345, 0.5244], ["Si", 0.9186, 0.576, 0.2641], ["O", 0.0626, 0.7742, 0.468], ["O", 0.929, 0.7868, 0.79], ["Si", 0.9917, 0.8972, 0.8354], ["O", 0.3773, 0.6672, 0.77], ["O", 0.0206, 0.7137, 0.2339], ["Si", 0.1309, 0.3749, 0.5117], ["Hf", 0.9341, 0.1077, 0.304], ["Hf", 0.0882, 0.0766, 0.5493], ["O", 0.0079, 0.8347, 0.6612], ["O", 0.7445, 0.9299, 0.3374], ["Hf", 0.9978, 0.6669, 0.3976], ["Hf", 0.1587, 0.0722, 0.3961], ["Si", 0.3576, 0.112, 0.5915], ["O", 0.9575, 0.8347, 0.8944], ["O", 0.7038, 0.1092, 0.5447], ["O", 0.914, 0.6564, 0.3188], ["O", 0.7835, 0.3945, 0.3645], ["O", 0.677, 0.9072, 0.4663], ["Hf", 0.691, 0.5099, 0.3404], ["O", 0.1656, 0.7491, 0.3417], ["Hf", 0.4089, 0.4798, 0.4336], ["Si", 0.4652, 0.6068, 0.745], ["O", 0.2885, 0.6599, 0.624], ["Hf", 0.8086, 0.7475, 0.7272], ["O", 0.487, 0.4076, 0.2959], ["Hf", 0.2932, 0.9415, 0.7643], ["Hf", 0.5482, 0.4349, 0.5444], ["O", 0.8098, 0.6426, 0.4004], ["O", 0.9122, 0.9664, 0.7233], ["O", 0.5246, 0.1612, 0.3674], ["O", 0.4561, 0.6447, 0.6832], ["Hf", 0.4224, 0.0172, 0.3165], ["O", 0.5921, 0.1397, 0.2701], ["O", 0.0652, 0.6037, 0.6809], ["O", 0.8929, 0.599, 0.6118], ["Hf", 0.2704, 0.894, 0.4839], ["O", 0.85, 0.8652, 0.4391], ["O", 0.8407, 0.167, 0.2552], ["Si", 0.7792, 0.217, 0.6912], ["Hf", 0.4845, 0.7813, 0.4672], ["O", 0.3079, 0.2678, 0.3858], ["O", 0.4475, 0.0554, 0.8071], ["O", 0.133, 0.2642, 0.5501], ["O", 0.9669, 0.9363, 0.2934], ["O", 0.982, 0.0749, 0.3808], ["Hf", 0.7749, 0.0187, 0.5919], ["Hf", 0.5571, 0.7709, 0.3167], ["O", 0.8349, 0.1944, 0.7469], ["O", 0.299, 0.7566, 0.4388], ["O", 0.4862, 0.9705, 0.4843], ["O", 0.5553, 0.637, 0.481], ["O", 0.3862, 0.8878, 0.705], ["O", 0.2737, 0.0286, 0.5384], ["O", 0.9298, 0.8036, 0.5571], ["O", 0.9685, 0.4668, 0.2697], ["Hf", 0.2992, 0.388, 0.3187], ["Si", 0.9074, 0.5364, 0.6737], ["Si", 0.2112, 0.3632, 0.7463], ["O", 0.2854, 0.9222, 0.2517], ["Hf", 0.0853, 0.0361, 0.6772], ["Hf", 0.4748, 0.239, 0.4254], ["O", 0.4293, 0.3478, 0.4847], ["O", 0.226, 0.115, 0.6161], ["O", 0.4634, 0.683, 0.3977], ["O", 0.5745, 0.8035, 0.2416], ["Hf", 0.8799, 0.0615, 0.4506], ["O", 0.8316, 0.1585, 0.6453], ["O", 0.1297, 0.2477, 0.2918], ["O", 0.9123, 0.5086, 0.4659], ["O", 0.1771, 0.7357, 0.768], ["O", 0.1295, 0.2122, 0.7157], ["O", 0.4127, 0.0235, 0.6203], ["O", 0.6697, 0.6752, 0.3274], ["O", 0.8253, 0.373, 0.6762], ["O", 0.5536, 0.4334, 0.3978], ["O", 0.4826, 0.5305, 0.5848], ["O", 0.3843, 0.7086, 0.5384], ["O", 0.2563, 0.4569, 0.3826], ["Si", 0.2318, 0.6434, 0.5646], ["O", 0.0431, 0.8665, 0.3761], ["O", 0.2739, 0.4655, 0.484], ["Hf", 0.2682, 0.6498, 0.3661], ["O", 0.7548, 0.1545, 0.4445], ["O", 0.8339, 0.591, 0.7121], ["H", 0.6045, 0.097, 0.2394], ["H", 0.5079, 0.4025, 0.2595], ["H", 0.5072, 0.7421, 0.2174], ["H", 0.2816, 0.8583, 0.2259], ["H", 0.874, 0.8184, 0.9097], ["H", 0.0804, 0.6983, 0.767], ["H", 0.2154, 0.0079, 0.8585], ["H", 0.5326, 0.1367, 0.8081]]}, "definitions": "The barrier for holes is the channel's valence edge less the insulator's, and that for electrons is the insulator's conduction edge less the channel's. By our own rule, the glass's valence edge passes over one filled level for every 20 anions, which in oxides usually puts it 0.2 to 0.7 eV under the highest, and with nitrogen can put it further. Its conduction edge passes over up to as many empty levels that are spread over fewer than ten atoms.", "run_times": ["r²SCAN and HSE06 on the channel in our DFT code, 2 runs (3 to 12 atoms): 10 to 58 s each on 16 vCPUs (AMD EPYC).", "melt, quench and vibrations of the glass with PET-MAD, 6 runs (102 atoms): 1,969 to 2,621 s each on 4 vCPUs (AMD EPYC).", "r²SCAN relaxation of the glass in our DFT code, 6 runs (102 atoms): 174 to 953 s each on 16 vCPUs (AMD EPYC, Intel Xeon).", "levels of the glass in our DFT code, once with HSE06 and twice with dielectric-dependent PBE0, 6 runs (102 atoms): 341 to 704 s each on 16 vCPUs (AMD EPYC, Intel Xeon).", "melt and quench of the film with PET-MAD, 16 runs (132 atoms): 1,466 to 2,608 s each on 4 vCPUs (AMD EPYC).", "relaxation of the sheet on the film with PET-MAD and D3, 16 runs (168 atoms): 446 to 769 s each on 4 vCPUs (AMD EPYC).", "r²SCAN+rVV10 relaxation of the stack in our DFT code, 16 runs (168 atoms): 84 to 420 s each on 16 vCPUs (AMD EPYC, Intel Xeon)."]}